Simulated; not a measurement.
{"formula": "Li2O", "space_group": "Fm-3m", "property": "lattice thermal conductivity", "of": {"temperature_K": 300}, "method": {"name": "the phonons' Boltzmann equation with three-phonon, four-phonon and isotope scattering, and wave-like tunnelling between branches, on forces from r²SCAN", "program": "The DFT code, phono3py 4.13 and FourPhonon 1.3, with our own scripts for the force constants", "known_error": "In our test of r²SCAN near 300 K on 44 crystals that are bonded in three dimensions, it lay typically 13% above single crystals' measured values and 50% above polycrystals', and one in ten was off by a factor of 2."}, "notes": ["The conductivity is a mean over directions, for the perfect lattice as it is at 0 K, whether or not that survives to this temperature.", "The force constants were fitted to the forces in 70 randomly displaced supercells, with Born charges found by perturbation theory with r²SCAN.", "The strongest bonds set the cubic forces' share, which says little of a loosely held atom.", "The carriers' medians are weighted by the heat that each mode carries, and that of the free path needn't be the product of the other two. These medians follow whichever modes still carry the heat, so more scattering can raise them.", "Branches are counted from the lowest at each wavevector.", "The phonons' mesh has 4,913 wavevectors, and a listed mode's share of the heat is that of all its equivalent wavevectors together. The modes nearest Γ also stand for the longer waves that the mesh misses, so their shares, and those of the lowest frequencies, depend on the mesh.", "Tunnelling between branches is in the conductivity, and is left out of the shares of the heat and of the medians. Tunnelling isn't calculated again for any figure in grains, with one isotope or without four-phonon scattering.", "The grains' walls are taken to scatter every phonon.", "Wavevectors q are in the reciprocal axes of the conventional cell.", "The remaining notes are on the crystal's structure and ground state.", "The gap in r²SCAN is typically 20 to 30% too narrow, by our tests."], "structure": {"cell": {"a": 4.573}, "sites": [["Li", "8c", 0.25, 0.25, 0.25], ["O", "4a", 0, 0, 0]], "relaxed_in": "r²SCAN", "starting_structure": "a measured one from the Crystallography Open Database"}, "values": {"conductivity_W_per_m_K": 22, "isotopically_pure_conductivity_W_per_m_K": 23, "conductivity_in_100_nm_grains_W_per_m_K": 18, "lattice_thermal_diffusivity_mm2_per_s": 6.3, "isochoric_heat_capacity_MJ_per_m3_K": 3.58, "heat_carriers": {"median_free_path_nm": 11, "median_speed_km_per_s": 5.7, "median_lifetime_ps": 1.9, "percent_of_heat_capacity_that_carries_half_the_heat": 4.4}, "frequency_below_which_heat_is_carried_cm-1": {"50%": 231, "90%": 430}, "percent_of_heat_by_frequency_cm-1": {"0 to 50": 7, "50 to 100": 12, "100 to 150": 10, "150 to 200": 12, "200 to 250": 13, "250 to 300": 14, "300 to 350": 11, "350 to 400": 8, "400 to 450": 5, "450 to 500": 4, "over 500": 4}, "percent_of_heat_by_branch": {"1": 18, "2": 35, "3": 32, "4": 4, "5": 3, "6": 4, "7 to 9": 4}, "modes_that_carry_the_most_heat": [{"branch": 3, "at": "q = (2/17, 0, 0)", "equivalent_wavevectors": 6, "frequency_cm-1": 88, "speed_km_per_s": 10, "lifetime_ps": 20, "percent_of_heat": 3.4}, {"branch": 2, "at": "q = (2/17, 2/17, 0)", "equivalent_wavevectors": 12, "frequency_cm-1": 83, "speed_km_per_s": 6.7, "lifetime_ps": 26, "percent_of_heat": 3.2}, {"branch": 2, "at": "q = (1/17, 1/17, 1/17)", "equivalent_wavevectors": 8, "frequency_cm-1": 48, "speed_km_per_s": 6.4, "lifetime_ps": 32, "percent_of_heat": 3.1}, {"branch": 1, "at": "q = (1/17, 1/17, 1/17)", "equivalent_wavevectors": 8, "frequency_cm-1": 48, "speed_km_per_s": 6.4, "lifetime_ps": 32, "percent_of_heat": 3.1}, {"branch": 2, "at": "q = (3/17, 3/17, 1/17)", "equivalent_wavevectors": 24, "frequency_cm-1": 125, "speed_km_per_s": 6.4, "lifetime_ps": 12, "percent_of_heat": 2.2}, {"branch": 3, "at": "q = (1/17, 1/17, 1/17)", "equivalent_wavevectors": 8, "frequency_cm-1": 68, "speed_km_per_s": 9.0, "lifetime_ps": 10, "percent_of_heat": 1.9}, {"branch": 3, "at": "q = (3/17, 1/17, 1/17)", "equivalent_wavevectors": 24, "frequency_cm-1": 138, "speed_km_per_s": 9.5, "lifetime_ps": 4.2, "percent_of_heat": 1.9}, {"branch": 2, "at": "q = (5/17, 3/17, 1/17)", "equivalent_wavevectors": 48, "frequency_cm-1": 161, "speed_km_per_s": 6.3, "lifetime_ps": 3.6, "percent_of_heat": 1.2}], "heat_capacity_weighted_anharmonic_linewidth_percent_of_frequency": 2.1, "cubic_forces_at_classical_thermal_displacements_percent_of_harmonic": 18, "four_phonon_percent_of_heat_carrying_phonons_scattering": 11, "tunnelling_percent_of_conductivity": 3}, "ground_state": {"method": "r²SCAN", "program": "dft", "energy_above_hull_meV_per_atom": 0, "magnetic_order": "none"}, "notes_on_the_results": {"notes": ["The conductivity would be 13% higher without four-phonon scattering, and 3% lower in the relaxation-time approximation.", "Our own correction for the longest sound waves, which phono3py's mesh samples poorly, gives 7% of the conductivity.", "A separate calculation of its harmonic spectrum, by frozen waves, found no imaginary mode at its own wavevectors."]}, "run_times": {"this_property": ["Drawing of randomly displaced supercells: 1 s on 4 vCPUs (AMD EPYC).", "r²SCAN single point, 74 runs: from 2 s (18 atoms, 18 k-points) to 12 s (30 atoms, 24 k-points) on 4 vCPUs, summing to 5.2 min.", "r²SCAN DFPT permittivity and Born charges with their ground state (3 atoms, 7×7×7 k-mesh): 1 s on 4 vCPUs (AMD EPYC).", "phono3py and FourPhonon, phonon Boltzmann transport with three-phonon scattering and randomly sampled four-phonon processes, after a fit of force constants to given forces (3 atoms, 4,913 three-phonon q-points): 94 s on 16 vCPUs (Intel Xeon).", "Together these used 46 vCPU-minutes."]}}